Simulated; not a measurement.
{"formula": "Cr3S4", "space_group": "C2/m", "property": "Bader charges", "method": {"name": "r²SCAN, with Bader's analysis of the density", "program": "our DFT code", "known_error": "In our tests on over 100 crystals, our DFT code's and VASP's mean charges of an element differed by 0.01 e in the median, and by about 0.3 e at most, in perchlorates, where our DFT code's match a calculation with all the electrons."}, "notes": ["Sites are numbered by element in the order of the structure's list, and are given only where an element's atoms differ by 0.05 e or more.", "A Bader charge is not an oxidation state: in a salt it's usually smaller, and in an alloy it also counts how the atoms share the space.", "Our own script averages the atoms' charges, and gives any maximum of the density on a bond between two like atoms of a non-metal or metalloid to those atoms.", "Electrons between the atoms, as in an electride, count as an atom's unless the density has a maximum there.", "The remaining notes are on the crystal's structure and ground state.", "Without a U, r²SCAN can turn an insulating sulfide or selenide with moments into a metal, as r²SCAN did GaV₄S₈ in our tests, though most such metals had no gap in HSE06 either.", "r²SCAN can give a metal moments that are too large, or that the real one lacks, and can choose the wrong order.", "r²SCAN's large moments on Cr made several metals' volumes over 5% too large in our tests."], "caution": "The crystal's structure or ground state is in some doubt; see the notes after the results.", "structure": {"cell": {"a": 12.665, "b": 3.47, "c": 5.966, "beta": 116.75}, "sites": [["Cr", "2a", 0, 0, 0], ["Cr", "4i", 0.2588, 0, 0.2794], ["S", "4i", 0.1242, 0, 0.4558], ["S", "4i", 0.3628, 0, 0.0196]], "relaxed_in": "r²SCAN", "starting_structure": "a calculated one from the Materials Project"}, "values": {"mean_charges_e": {"Cr": 1.34, "S": -1.0}, "charges_of_unlike_sites_e": {"Cr1": 1.28, "Cr2": 1.37, "S1": -0.96, "S2": -1.05}, "mean_basin_volumes_Å3": {"Cr": 9.8, "S": 21.9}}, "ground_state": {"method": "r²SCAN", "program": "our DFT code", "energy_above_hull_meV_per_atom": 0, "magnetic_order": "antiferromagnetic"}, "notes_on_the_results": {"notes": ["The remaining notes are on the crystal's structure and ground state.", "Against the structure on which the magnetic orders were first compared, the lowest one's relaxation strains the crystal by up to 1.9% and shifts atoms by up to 0.07 Å."]}, "run_times": {"this_property": ["Our DFT code, r²SCAN single point with Bader charges (14 atoms, 384 k-points, spin-polarised): 35 s on 16 vCPUs (AMD EPYC)."]}}